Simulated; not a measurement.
{"formula": "Os2Si3", "space_group": "Pbcn", "property": "refractive index and optical absorption", "method": {"name": "r²SCAN by independent particles, moved to HSE06's gap, without excitons, local fields, phonons or spin–orbit coupling", "program": "dft", "known_error": "In our tests on 54 crystals with direct gaps over 1.2 eV, it missed the refractive index measured below the gap by 3% on average, while Abbe numbers were about a quarter too high, and absorption near the edge was often only half the measured."}, "notes": ["If p, d or f levels of Os form a band edge, spin–orbit coupling mixes them, which can brighten a weak or forbidden transition, though not one that parity forbids, and can shrink the spread between polarisations.", "The onsets share the error of HSE06's gap. In our tests on 13 compounds of Ru, Rh or Os without moments, to which it gave under 2.3 eV, HSE06's gap was always wider than the measured one, by 0.35 eV on average.", "The remaining notes are on the crystal's structure and ground state.", "In an intermetallic compound, boride, carbide or silicide of a transition metal, the gap in r²SCAN can be too wide as well as too narrow."], "caution": "Some of these results are doubtful; see the notes after them.", "structure": {"cell": {"a": 11.188, "b": 8.963, "c": 5.591}, "sites": [["Os", "4c", 0, 0.0374, 0.25], ["Os", "4c", 0, 0.577, 0.25], ["Os", "8d", 0.2449, 0.1871, 0.2377], ["Si", "8d", 0.0742, 0.2048, 0.9427], ["Si", "8d", 0.1324, 0.3965, 0.397], ["Si", "8d", 0.1804, 0.0636, 0.5895]], "relaxed_in": "r²SCAN", "starting_structure": "a calculated one from the Materials Project"}, "values": {"refractive_index_at_long_wavelengths": 3.98, "electronic_permittivity": 15.9, "refractive_index_at_589_nm": 4.74, "refractive_index_at_589_nm_by_polarisation": {"along a": 4.9, "along b": 4.82, "along c": 4.5}, "birefringence_at_long_wavelengths": 0.153, "birefringence_at_589_nm": 0.399, "abbe_number": null, "onset_of_direct_absorption_at_1_per_μm_eV": 1.6, "onset_above_band_gap_eV": 0.18, "onset_of_direct_absorption_at_10_per_μm_eV": 2.35, "direct_absorption_at_589_nm_per_μm": 4.3, "efficiency_of_an_ideal_solar_cell_0.5_μm_thick_by_direct_absorption_percent": 25.9}, "ground_state": {"method": "r²SCAN", "program": "dft", "energy_above_hull_meV_per_atom": 0, "magnetic_order": "none"}, "notes_on_the_results": {"notes": ["Every transition is moved up by 0.47 eV, which makes the least direct gap 1.43 eV, as in HSE06. That is also its band gap.", "The transition across r²SCAN's least direct gap, at Γ, is forbidden or nearly so: its Kane energy 2|p|²/m is under 0.01 eV. The first transition at that point whose mean Kane energy is 1 eV or more lies 0.14 eV higher.", "Some polarisation reaches 1 per μm at 1.56 eV, and at 2.14 eV all of them do, a spread of 0.57 eV. By axis, it is first reached at 1.87 eV along a, 2.14 eV along b and 1.56 eV along c.", "Up to 8 eV, the mean ε₂, smoothed by 0.1 eV, has peaks of 17 at 2.9 eV and 18 at 6.7 eV.", "Light of 589 nm lies above the direct gap, so the index there is the real part of a complex one, which we haven't tested and which can change fast with the wavelength. The mean index rises by 0.8404 from 656 to 486 nm, for an Abbe number of 4.5, which doesn't count, since the crystal absorbs at or near those wavelengths.", "Sunlight (AM1.5G) offers 31.8 mA/cm² above the band gap of 1.43 eV, of which a film 500 nm thick on a mirror, with no reflection at its front, absorbs 25.1. With only the radiative loss of a perfect absorber with that gap, a film's efficiency would be 25.9%.", "Spin–orbit coupling, which is left out, narrows the least direct gap by 0.09 eV, and may move the onsets by as much.", "The remaining notes are on the crystal's structure and ground state.", "Learned potentials relaxed some other structures of this formula and put them higher, and DFT didn't calculate them, so one may still be lower."]}, "run_times": {"this_property": ["HSE06 single point with band energies (40 atoms, 45 k-points, bands at 8 k-points): 52 s on 32 vCPUs (AMD EPYC).", "r²SCAN single point with independent-particle optics (40 atoms, 60 k-points, 30-point k-mesh for the optics, 376 bands, k·p interpolation between the k-points): 80 s on 16 vCPUs (AMD EPYC).", "r²SCAN single point with independent-particle optics (40 atoms, 60 k-points, 1 k-point for the optics, 131 empty bands): 31 s on 16 vCPUs (AMD EPYC).", "Together these used 57 vCPU-minutes."]}}